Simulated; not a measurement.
{"formula": "Hf6MoPd", "space_group": "I4/mmm", "property": "relaxed structure and formation energy", "method": {"name": "r²SCAN", "program": "dft", "known_error": "On alloys and other crystals with few anions or none in our tests, it missed measured formation enthalpies by 0.05 eV per atom and volumes by 1.5% on average. Its competing phases and elements may have used any of our builds. Put on one zero, their energies agreed within 0.13 meV per atom in nine of ten, but about one magnetic run in fifty ended in another state."}, "notes": ["A learned potential took the relaxation's first steps, and DFT finished it. No distortion of lower symmetry was looked for, except any that an order of spins or orbitals brings, so the crystal may be unstable against one.", "The values with spin–orbit coupling rest on a further run, with no atom moved. All the others leave it out.", "The hull is built from a list of measured and predicted phases of these elements, in the same method. Most of those were relaxed by a learned potential and then loosely by DFT, which in a few left the potential's cell as it was.", "In our tests the cohesive energies of 22 transition metals missed by 0.4 eV per atom on average, and a compound carries its elements' errors in proportion.", "The states at the Fermi level are averaged over about 0.1 eV.", "A label such as Hf1 counts that element's sites, in the structure's order.", "The formation energy is relative to hcp Hf, bcc Mo and fcc Pd (ferromagnetic in r²SCAN, unlike the real metal; the moments lower that metal by about 10 meV per Pd atom).", "Our list of phases has no other structure of this formula, so none was compared."], "structure": {"cell": {"a": 4.651, "c": 14.865}, "sites": [["Hf", "4e", 0, 0, 0.2446], ["Hf", "8g", 0, 0.5, 0.1104], ["Mo", "2a", 0, 0, 0], ["Pd", "2b", 0, 0, 0.5]], "relaxed_in": "r²SCAN", "before_relaxation": {"source": "a calculated one from the Alexandria database", "space_group": "I4/mmm", "cell": {"a": 4.672, "c": 14.842}, "sites": [["Hf", "4e", 0, 0, 0.2451], ["Hf", "8g", 0, 0.5, 0.1109], ["Mo", "2a", 0, 0, 0], ["Pd", "2b", 0, 0, 0.5]]}}, "values": {"formation_energy_eV_per_atom": -0.147, "energy_above_hull_meV_per_atom": 80, "cohesive_energy_eV_per_atom": 6.13, "band_gap_eV": 0.0, "states_at_fermi_level_per_eV_per_atom": 1.12, "unenhanced_sommerfeld_coefficient_mJ_per_K2_per_mol_of_atoms": 2.65, "density_g_per_cm3": 13.15, "volume_Å3_per_atom": 20.1, "magnetic_order": "none", "formation_energy_with_spin_orbit_eV_per_atom": -0.149, "band_gap_with_spin_orbit_eV": 0.0, "states_at_fermi_level_with_spin_orbit_per_eV_per_atom": 1.13, "dimensions_of_bonding": 3, "is_polar": false, "nearest_neighbours_Å": {"Hf–Mo": 2.85, "Hf–Pd": 2.85, "Hf–Hf": 3.06}, "neighbours": {"Hf1": "12 Hf (4 at 3.06, 4 at 3.17 and 4 at 3.29 Å)", "Hf2": "2 Mo at 2.85 Å, 2 Pd at 2.85 Å and 9 Hf at 3.06 to 3.29 Å", "Mo": "8 Hf at 2.85 Å and 4 Pd at 3.29 Å", "Pd": "8 Hf at 2.85 Å and 4 Mo at 3.29 Å [distorted cuboctahedron]"}, "lowest_mixture_of_other_formulas": [{"formula": "Hf2MoPd", "space_group": "P4/mmm", "share_of_atoms": 0.5, "formation_energy_eV_per_atom": -0.454, "structure_is_from": "OQMD"}, {"formula": "Hf", "share_of_atoms": 0.5}], "energy_above_that_mixture_meV_per_atom": 80}, "notes_on_the_results": {"notes": ["No lower state came from starting with parallel or opposed spins."]}, "run_times": {"relaxation_and_ground_state": ["The learned potential PET-MAD, first guess at the structure, which DFT may not use (8 atoms): 17 s on 4 vCPUs (AMD EPYC).", "r²SCAN single point, 13 runs (8 atoms): from 17 s (243 k-points, light settings) to 50 s (243 k-points, spin-polarised, light settings) on 4 vCPUs (Intel Xeon), summing to 6.8 min.", "r²SCAN relaxation (8 atoms, 243 k-points, 5 steps): 27 s on 4 vCPUs (Intel Xeon).", "r²SCAN single point with band energies (8 atoms, 288 k-points, bands at 128 k-points): 52 s on 4 vCPUs (Intel Xeon).", "r²SCAN single point with density of states (8 atoms, 147 k-points, 1,176-point k-mesh for the density of states): 24 s on 4 vCPUs (Intel Xeon).", "r²SCAN+SOC single point with density of states (8 atoms, 147 k-points, 1,176-point k-mesh for the density of states): 19 s on 16 vCPUs (Intel Xeon).", "Together these used 40 vCPU-minutes."]}}